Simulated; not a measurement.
{"film": "densified amorphous SiO₂", "guest": "Zr", "charge": "+2", "method": "Plane-wave PAW DFT in our DFT code, at Γ, in fixed periodic cells with one added atom of the guest. Many starts were proposed by a learned potential, and r²SCAN found every structure here, with a cutoff of 330 eV, coarse grids and a held total spin. Energies are single points at those structures, with a free spin and the program's search for lower electronic states, in r²SCAN, r²SCAN+rVV10 and PBEsol at 570 eV, and in HSE06 and DD-PBE0 at 510 eV. (The cutoffs are smooth, and the program's warnings quote their upper ends, 10% higher.) Another method may prefer another site, spin or path than r²SCAN's. DD-PBE0 is PBE0 with 1/ε∞ of exact exchange, here 0.43. A full shell with a wide gap was tested for a magnetic state only in r²SCAN. There is no spin–orbit coupling, and no thermal or zero-point term. A cell's highest filled and lowest empty Kohn–Sham levels are given where they lie at the guest, shifted for its images, which can put them outside the gap.", "cells": "The film is modelled by 5 periodic cells, with no surface, which were chosen from 12 for a low energy and a wide gap. Each was built from chosen groups, with no dangling bond, by Wooten, Winer and Weaire's bond switching on our own rough springs, at a chosen 2.7 g/cm³, so its chemistry is assumed, and a deposited film has more defects. The learned potential PET-MAD-S 1.6 then relaxed each, with or without a brief anneal, and kept whichever of 40 or more local disturbances lowered it, and r²SCAN+rVV10 relaxed it to zero stress. This record uses 2 of them.", "check_against_measurements": "This film and charge haven't been checked. In the method's main check, which it missed, singly charged ions' barriers in SiO₂ and As₂Se₃ were about a quarter too low. Six looser comparisons were from 56% too low to 31% too high, and four disputed or doubtful measurements were missed by factors of 2 to 9.", "known_errors": "Cells' barriers scatter by a median 21% of their mean. A missed chain leaves a barrier too high, and a missed site too low. Searched twice as hard from another seed, 11 barriers under 2.8 eV moved by a mean of 7% (37% at worst). Higher ones are usually too high: 11 moved by a mean of 12% (39% at worst), mostly downwards. The RPA, at r²SCAN's structures, differed from 113 full shells' barriers by a mean of 4%, and VASP's r²SCAN from 14 barriers by 1%. In cells four times as large, 9 barriers at charge +1 moved by a mean of 1.4%, and 3 other saddles weren't found again. Real films have rarer and deeper traps, and other defects, than a few small cells do.", "film_alone": {"atoms_in_a_cell": {"Si": 40, "O": 80}, "density_g_per_cm3": 2.57, "r²SCAN_permittivity_at_Γ_as_a_median_of_three_cells": {"static": 4.32, "optical": 2.33}, "gap_at_Γ_eV": {"r²SCAN": 6.37, "r²SCAN+rVV10": 6.26, "PBEsol": 5.62, "HSE06": 7.54, "DD-PBE0": 10.23}}, "definitions": "A cell's barrier is the highest top on the lowest chain of hops found that takes the guest from its lowest site to a site at least 10 Å away, and counts from the lowest site. The search, in r²SCAN, pulled the guest from the low sites in many directions, ran elastic bands between some of them, converged the saddles that mattered, and relaxed to both sides of each. The other methods were run only at the first site and r²SCAN's one or two highest tops, so they can miss their own highest. It's that atom's own barrier, with no field and no other defect. The charge is the whole cell's, and the barrier has no correction for its images. The film's strain energy is that of its atoms as they stand, with the guest taken away, over the untouched film. Its lasting change compares the last site with the first, each emptied and relaxed. Two of the film's atoms count as bonded up to 0.33 Å over their covalent radii's sum, unless both are Si, Ge, B or P and they share two or more N, O or C neighbours. A bond is listed as broken or made only if their distance also changes by over 0.5 Å, and a metal's contacts with metals, Si or Ge aren't listed.", "this_charge's_mean_energy_over_the_stablest_at_mid-gap_eV": {"r²SCAN": 0.0, "HSE06": 0.0}, "mean_barrier_eV": {"r²SCAN": 3.55, "r²SCAN+rVV10": 3.52, "PBEsol": 3.35, "HSE06": 3.58, "DD-PBE0": 3.65}, "methods_spread_percent_of_r²SCAN's": 8, "methods_agree_on_the_cells'_order": true, "rates": {"about": "log₁₀ of the rate a second of such a move, from each method's mean barrier, with an assumed prefactor of 10¹³ a second, no field, and the film and the charge unchanged. An error of 0.2 eV is 1.5 powers of ten at 400 °C.", "100 °C": {"r²SCAN": -34.9, "r²SCAN+rVV10": -34.5, "PBEsol": -32.2, "HSE06": -35.4, "DD-PBE0": -36.3, "r²SCAN's_slowest_and_fastest_cells": [-38.1, -31.8]}, "400 °C": {"r²SCAN": -13.6, "r²SCAN+rVV10": -13.4, "PBEsol": -12.1, "HSE06": -13.8, "DD-PBE0": -14.3, "r²SCAN's_slowest_and_fastest_cells": [-15.3, -11.9]}}, "by_cell": {"cell 1": {"search": "17 paths that a learned potential proposed, 442 pulls (69 of them drawing together atoms of the film that had lost a bond) and 22 bands met 201 sites and 71 converged saddles, in 16,870 force calls, of which the last 7,575 gained little or nothing.", "barrier_eV": {"r²SCAN": 3.32, "r²SCAN+rVV10": 3.32, "PBEsol": 3.22, "HSE06": 3.29, "DD-PBE0": 3.28}, "r²SCAN": {"lowest_site": {"film's_bonds_changed": {"broken": {"Si–O": 2}, "made": {"Si–Si": 1}}, "neighbours_Å": "O 1.89, O 1.91, O 2.30, O 2.34, O 2.45, O 2.65, O 2.67, O 2.95", "cell's_moment_μB": 0, "lowest_empty_level": {"over_the_film's_valence_edge_eV": 3.06, "share_on_the_guest": 0.68}, "film's_strain_energy_eV": 10.31, "atoms_within_3.6_Å_of_the_guest_xyz": "O 1.55 0.25 1.05; O 0.21 1.58 -1.06; O 0.51 -2.12 -0.73; O -1.21 1.37 1.45; O 1.85 -0.25 -1.58; O -2.24 -1.40 0.24; O -0.28 -2.12 1.60; Si 1.46 1.32 -2.12; O -0.73 -0.43 -2.82; Si 1.67 -1.84 -1.90; Si -1.91 -1.95 1.76; Si 0.51 -3.18 0.60; Si 3.10 0.03 1.53; Si -1.64 0.75 2.98; Si -1.44 3.04 1.07"}, "highest_top": {"distance_from_the_lowest_site_Å": 7.9, "film's_bonds_changed_since_then": {"broken": {"Si–O": 1, "Si–Si": 1}, "made": {"Si–O": 2}}, "neighbours_Å": "O 1.97, O 2.24, O 2.31, O 2.45, O 2.66", "guest's_Bader_charge_e": 2.03, "cell's_moment_μB": 0, "highest_filled_level": {"over_the_film's_valence_edge_eV": 1.12, "share_on_the_guest": 0.44}, "lowest_empty_level": {"over_the_film's_valence_edge_eV": 2.7, "share_on_the_guest": 0.71}, "film's_strain_energy_eV": 5.13, "atoms_within_3.6_Å_of_the_guest_xyz": "O -1.50 1.22 -0.38; O -0.71 -1.89 0.97; O 1.94 -0.21 1.25; O 0.19 1.36 2.03; Si -0.88 0.81 -2.36; O 1.98 -1.60 -0.79; Si 1.22 0.24 2.72; Si 2.50 -1.70 0.74; O -0.97 -0.72 -2.92; Si -1.28 -2.95 -0.24; O -2.44 -2.05 -0.88; O 0.02 -3.11 -1.18; Si 0.23 -2.45 2.26; O 0.45 -1.12 3.16; Si -2.69 2.17 0.26; O 0.19 1.84 -3.02; O 1.60 -2.81 1.50"}, "hops": [{"top_eV": 2.56, "neighbours_at_the_top_Å": "O 1.86, O 1.91, O 2.30, O 2.34, O 2.69, O 2.71", "next_site_eV": 2.26, "neighbours_there_Å": "O 1.87, O 1.95, O 2.31, O 2.35, O 2.41, O 2.71, O 2.95", "guest_moves_Å": 2.0, "film's_largest_move_Å": 1.3, "lesser_sites_passed": 2}, {"top_eV": 2.57, "neighbours_at_the_top_Å": "O 1.86, O 1.96, O 2.38, O 2.47, O 2.57, O 2.72, O 2.84", "next_site_eV": 1.56, "neighbours_there_Å": "O 1.89, O 1.94, O 1.98, O 2.54, O 2.59, O 2.61", "guest_moves_Å": 1.7, "film's_largest_move_Å": 1.1}, {"top_eV": 2.79, "neighbours_at_the_top_Å": "O 1.87, O 2.29, O 2.34, O 2.39, Si 2.54, O 2.57", "next_site_eV": 1.93, "neighbours_there_Å": "O 1.97, O 2.23, O 2.26, O 2.34, O 2.49, O 2.61, Si 2.61", "guest_moves_Å": 3.0, "film's_largest_move_Å": 1.6, "lesser_sites_passed": 3}, {"top_eV": 2.7, "neighbours_at_the_top_Å": "O 1.99, O 2.24, O 2.30, O 2.53, O 2.54, Si 2.66", "next_site_eV": 0.86, "neighbours_there_Å": "O 1.89, O 2.24, O 2.34, O 2.43, Si 2.65, O 2.82", "guest_moves_Å": 2.3, "film's_largest_move_Å": 1.0, "lesser_sites_passed": 1}, {"top_eV": 3.32, "neighbours_at_the_top_Å": "O 1.97, O 2.24, O 2.31, O 2.45, O 2.66", "next_site_eV": 1.62, "neighbours_there_Å": "O 2.28, O 2.30, O 2.32, O 2.34, O 2.35", "guest_moves_Å": 4.6, "film's_largest_move_Å": 1.2, "lesser_sites_passed": 4}, {"top_eV": 2.19, "neighbours_at_the_top_Å": "O 2.29, O 2.29, O 2.39, O 2.44, O 2.65", "next_site_eV": 1.83, "neighbours_there_Å": "O 2.25, O 2.29, O 2.29, O 2.30, O 2.48, O 2.78", "guest_moves_Å": 1.5, "film's_largest_move_Å": 0.3}], "film's_bonds_changed_at_the_end": {"broken": {"Si–Si": 1}, "made": {"Si–O": 2}}, "lasting_change_in_the_film_eV": 0.0}}, "cell 2": {"search": "25 paths that a learned potential proposed, 580 pulls (181 of them drawing together atoms of the film that had lost a bond) and 30 bands met 291 sites and 79 converged saddles, in 25,688 force calls, of which the last 7,392 gained little or nothing. It had gone on from a lower site that was found after it first ended.", "barrier_eV": {"r²SCAN": 3.78, "r²SCAN+rVV10": 3.72, "PBEsol": 3.49, "HSE06": 3.88, "DD-PBE0": 4.02}, "r²SCAN": {"lowest_site": {"film's_bonds_changed": {"broken": {"Si–O": 4}, "made": {"Si–O": 2}}, "neighbours_Å": "O 1.87, O 1.92, O 2.19, O 2.23, O 2.30, O 2.48", "guest's_Bader_charge_e": 2.67, "cell's_moment_μB": 0, "highest_filled_level": {"over_the_film's_valence_edge_eV": -1.13, "share_on_the_guest": 0.0}, "lowest_empty_level": {"over_the_film's_valence_edge_eV": 3.08, "share_on_the_guest": 0.03}, "film's_strain_energy_eV": 10.92, "atoms_within_3.6_Å_of_the_guest_xyz": "O -0.86 1.08 -1.25; O 0.24 1.21 1.47; O 2.15 0.28 -0.34; O -1.57 -0.77 1.38; O -0.59 -2.19 -0.33; O 1.09 -1.37 -1.75; Si -1.69 -2.36 0.88; Si 2.52 -0.53 -1.79; Si 0.43 -2.91 -1.53; Si 3.21 0.70 0.92; Si -1.38 2.56 -1.78; Si 0.12 1.50 3.07; O 2.80 -0.41 2.05"}, "highest_top": {"distance_from_the_lowest_site_Å": 1.8, "film's_bonds_changed_since_then": {"broken": {"Si–O": 4}, "made": {"Si–O": 4}}, "neighbours_Å": "O 1.94, O 1.99, O 2.05, O 2.11, O 2.37, O 2.71", "guest's_Bader_charge_e": 2.72, "cell's_moment_μB": 0, "highest_filled_level": {"over_the_film's_valence_edge_eV": 0.79, "share_on_the_guest": 0.01}, "lowest_empty_level": {"over_the_film's_valence_edge_eV": 3.6, "share_on_the_guest": 0.65}, "film's_strain_energy_eV": 16.3, "atoms_within_3.6_Å_of_the_guest_xyz": "O -1.65 0.84 0.59; O 0.65 1.59 -1.00; O -0.16 -0.96 -1.81; O 1.94 -0.82 0.17; O 1.05 0.31 2.10; O -0.71 -1.98 1.72; Si 2.48 -0.48 1.66; Si 0.71 -0.56 -3.06; Si -2.07 2.38 0.86; Si 1.91 2.01 -1.88; O 2.09 0.44 -2.72; Si 1.83 -2.81 -0.91; O 0.74 -3.46 0.15; O -1.40 3.30 -0.31"}, "hops": [{"top_eV": 3.78, "neighbours_at_the_top_Å": "O 1.94, O 1.99, O 2.05, O 2.11, O 2.37, O 2.71", "next_site_eV": 1.17, "neighbours_there_Å": "O 1.92, O 1.96, O 2.27, O 2.36, O 2.38, Si 2.68", "guest_moves_Å": 4.4, "film's_largest_move_Å": 2.3, "lesser_sites_passed": 9}, {"top_eV": 2.84, "neighbours_at_the_top_Å": "O 2.15, O 2.26, O 2.29, O 2.32, O 2.35, O 2.97", "next_site_eV": 1.07, "neighbours_there_Å": "O 1.88, O 2.28, O 2.29, O 2.37, O 2.40, Si 2.78", "guest_moves_Å": 3.1, "film's_largest_move_Å": 1.9, "lesser_sites_passed": 3}, {"top_eV": 3.17, "neighbours_at_the_top_Å": "O 2.00, O 2.19, O 2.25, O 2.48, O 2.53, O 2.75", "next_site_eV": 1.45, "neighbours_there_Å": "O 1.88, O 1.90, O 2.27, O 2.59, Si 2.71", "guest_moves_Å": 2.4, "film's_largest_move_Å": 1.5, "lesser_sites_passed": 4}, {"top_eV": 3.63, "neighbours_at_the_top_Å": "O 1.92, O 1.99, O 2.19, O 2.34, O 2.58, Si 2.80, O 2.86", "next_site_eV": 0.62, "neighbours_there_Å": "O 1.88, O 1.92, O 2.24, O 2.25, O 2.27, O 2.62", "guest_moves_Å": 2.2, "film's_largest_move_Å": 3.8, "lesser_sites_passed": 4}, {"top_eV": 3.67, "neighbours_at_the_top_Å": "O 1.91, O 1.97, O 2.24, O 2.31, O 2.40, O 2.51, O 2.72", "next_site_eV": 1.32, "neighbours_there_Å": "O 1.92, O 1.95, O 2.22, O 2.30, O 2.41, O 2.44", "guest_moves_Å": 2.4, "film's_largest_move_Å": 1.9, "lesser_sites_passed": 5}, {"top_eV": 2.91, "neighbours_at_the_top_Å": "O 2.01, O 2.03, O 2.24, O 2.25, O 2.31, O 2.38, O 2.40", "next_site_eV": 1.65, "neighbours_there_Å": "O 1.96, O 2.09, O 2.23, O 2.23, O 2.24, O 2.31, O 2.33", "guest_moves_Å": 1.2, "film's_largest_move_Å": 2.0}], "film's_bonds_changed_at_the_end": {"broken": {"Si–O": 4}, "made": {"Si–O": 4, "Si–Si": 1}}, "lasting_change_in_the_film_eV": 0.16}}}, "run_times": ["further relaxations at one charge, in r²SCAN at the searches' cutoff, in our DFT code, 2 runs (121 atoms): 100 to 107 s each on one H100.", "a stretch of the search for hops, in r²SCAN at the searches' cutoff, in our DFT code, 6 runs (121 atoms): 305 to 1,095 s each on one H100.", "searches for saddles and their ends with a learned potential, and not DFT, 6 runs (121 atoms): 468 to 663 s each on one shared H100.", "saddles from proposed paths, in r²SCAN at the searches' cutoff, in our DFT code, 3 runs (121 atoms): 219 to 445 s each on one H100.", "bands that could complete a lower chain, in r²SCAN at the searches' cutoff, in our DFT code, 2 runs (121 atoms): 116 to 118 s each on one H100.", "single points in r²SCAN, with the search for lower states, in our DFT code, 8 runs (120 to 121 atoms): 183 to 1,105 s each on 8 vCPUs (AMD EPYC 9755).", "single points in r²SCAN, then r²SCAN+rVV10, then PBEsol, with the search for lower states, in our DFT code, 5 runs (121 atoms): 228 to 431 s each on 8 vCPUs (AMD EPYC 9755).", "single points in HSE06, then DD-PBE0, with the search for lower states, in our DFT code, 5 runs (121 atoms): 27 to 54 s each on one H100.", "relaxations of the film with the guest taken out, in r²SCAN at the searches' cutoff, in our DFT code, 3 runs (120 atoms): 201 to 411 s each on 4 vCPUs (AMD EPYC 9755)."]}